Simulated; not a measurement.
{"formula": "Sr2PdAu3Al4", "space_group": "P-4m2", "property": "phonon-limited electrical resistivity", "method": {"name": "Harmonic phonons and their coupling to the electrons by linear response in r²SCAN, without spin–orbit coupling, and then the Boltzmann equation, whose result our own script scales to the converged plasma energy", "program": "dft", "known_error": "In our tests it gave 0.35 to 1.6 times the measured resistivities of 37 compounds, and typically 0.85 times."}, "notes": ["The mesh of phonons stands for a supercell 13 Å wide. The electrons' smearing of 0.4 eV, with which the phonons were calculated, can hide a weak charge-density wave. For the sums over the Fermi surface, the phonons and their coupling were interpolated onto a much denser mesh.", "The resistivity that is given without an axis is the inverse of the conductivity's mean over directions, the mean free path is a mean too, and the plasma energy a root mean square.", "Spin fluctuations are left out, and if they are strong here they would add to the resistivity. Spin–orbit coupling is left out, which may matter with Au.", "In our tests on 20 superconductors, λ in r²SCAN was typically 1.5 times the value inferred from experiment."], "caution": "Some of these results are doubtful; see the notes after them.", "values": {"resistivity_300K_microohm_cm": 26, "resistivity_by_axis_300K_microohm_cm": {"a": 21, "c": 42}, "resistivity_rise_300K_percent_per_K": 0.36, "resistivity_77K_microohm_cm": 4.9, "resistivity_of_8nm_wire_along_best_of_three_axes_300K_microohm_cm": 34, "current_weighted_mean_free_path_300K_nm": 6.1, "drude_lifetime_300K_fs": 8.4, "electronic_thermal_conductivity_by_wiedemann_franz_300K_W_per_m_K": 29, "plasma_energy_eV": 4.8, "plasma_energy_by_axis_eV": {"a": 5.3, "c": 3.6}, "root_mean_square_fermi_speed_1e6_m_per_s": 0.65, "states_of_both_spins_at_fermi_level_per_eV_per_atom": 0.43, "electron_phonon_coupling_lambda": 0.48, "transport_electron_phonon_coupling": 0.5, "phonon_energy_below_which_half_of_the_transport_coupling_lies_meV": 8.9, "phonon_energy_below_which_half_of_the_resistivity_at_77K_lies_meV": 7.0}, "structure": {"cell": {"a": 4.484, "c": 10.405}, "sites": [["Sr", "2g", 0, 0.5, 0.2461], ["Pd", "1a", 0, 0, 0], ["Au", "1b", 0.5, 0.5, 0], ["Au", "2g", 0, 0.5, 0.632], ["Al", "1c", 0.5, 0.5, 0.5], ["Al", "1d", 0, 0, 0.5], ["Al", "2g", 0, 0.5, 0.8826]], "relaxed_in": "r²SCAN", "starting_structure": "a calculated one from the Alexandria database"}, "ground_state": {"method": "r²SCAN", "program": "dft", "energy_above_hull_meV_per_atom": 16, "magnetic_order": "none"}, "notes_on_the_results": {"notes": ["In μΩ cm, the resistivity is 1207 times the transport coupling, λ_tr, over the square of the plasma energy in eV, times 0.97 for how fully 300 K excites the phonons, and times 1.00 for the rest: the current favours the states that scatter least, and the bands change within kT of the Fermi level. The rise with temperature and the value at 77 K are by Ziman's formula, which at 77 K lay 10 to 80% above the full Boltzmann equation in our tests.", "The wire is a square one along a, the best of three directions at right angles, whose walls scatter every electron diffusely. Wires in other directions may differ: in our two tests on cubic metals, they gave up to 7% more in NiAl, and about twice as much in ReO₃.", "The mean free path isn't scaled to the converged plasma energy, and its convergence with the mesh for the Fermi surface wasn't checked. With an eighth of the points on the mesh for the Fermi surface, the resistivity comes out within 1%, and the wire's differs by under 1%. The full mesh's density of states is within 3% of the converged one. The phonons' own mesh wasn't refined. At q = (0, 0, 0.5), q = (0.5, 0, 0.5) and q = (0.5, 0.5, 0.5) in the reciprocal axes of the cell that is given, where a distortion would double the primitive cell, the phonons are merely interpolated, so an instability there could be missed."]}, "run_times": {"this_property": ["r²SCAN single point, 2 runs (10 atoms): 10 s (75 k-points) and 27 s (432 k-points) on 4 vCPUs (Intel Xeon).", "r²SCAN relaxation (10 atoms, 196 k-points, 2 steps): 7 s on 16 vCPUs (Intel Xeon).", "r²SCAN DFPT electron–phonon coupling with its ground state, Boltzmann resistivity and Eliashberg equations (10 atoms, 216 k-points, 8-point q-mesh, 4,096-point fine k- and q-mesh): 42 min on 60 vCPUs (Intel Xeon).", "Together these used 42 vCPU-hours."]}}